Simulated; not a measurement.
{"formula": "Ca6Bi3O2", "space_group": "I4/mmm", "property": "relaxed structure and formation energy", "method": {"name": "r²SCAN+rVV10", "program": "dft", "known_error": "On compounds with a large volume per atom in our tests, it missed measured formation enthalpies by 0.06 eV per atom and volumes by 1.7% on average. Its competing phases and elements may have used any of our builds. Put on one zero, their energies agreed within 0.13 meV per atom in nine of ten, but about one magnetic run in fifty ended in another state."}, "notes": ["A learned potential took the relaxation's first steps, and DFT finished it. No distortion of lower symmetry was looked for, except any that an order of spins or orbitals brings, so the crystal may be unstable against one.", "The values with spin–orbit coupling rest on a further run, with no atom moved. All the others leave it out.", "The hull is built from a list of measured and predicted phases of these elements, in the same method. Most of those were relaxed by a learned potential and then loosely by DFT, which in a few left the potential's cell as it was.", "Without spin–orbit coupling, which lowers free atoms of Tl, Pb, Bi and Po, the cohesive energy is too high.", "The states at the Fermi level are averaged over about 0.1 eV.", "A label such as Ca1 counts that element's sites, in the structure's order.", "The formation energy is relative to fcc Ca, rhombohedral Bi and O₂ molecules.", "Our list of phases has no other structure of this formula, so none was compared."], "structure": {"cell": {"a": 4.703, "c": 25.599}, "sites": [["Ca", "4e", 0, 0, 0.3083], ["Ca", "8g", 0, 0.5, 0.0868], ["Bi", "2a", 0, 0, 0], ["Bi", "4e", 0, 0, 0.1802], ["O", "4e", 0, 0, 0.3974]], "relaxed_in": "r²SCAN+rVV10", "before_relaxation": {"source": "a calculated one from the Alexandria database", "space_group": "I4/mmm", "cell": {"a": 4.759, "c": 25.953}, "sites": [["Ca", "4e", 0, 0, 0.3089], ["Ca", "8g", 0, 0.5, 0.0872], ["Bi", "2a", 0, 0, 0], ["Bi", "4e", 0, 0, 0.1804], ["O", "4e", 0, 0, 0.3973]]}}, "values": {"formation_energy_eV_per_atom": -1.804, "energy_above_hull_meV_per_atom": 84, "cohesive_energy_eV_per_atom": 4.22, "band_gap_eV": 0.0, "states_at_fermi_level_per_eV_per_atom": 0.39, "unenhanced_sommerfeld_coefficient_mJ_per_K2_per_mol_of_atoms": 0.92, "density_g_per_cm3": 5.27, "volume_Å3_per_atom": 25.74, "magnetic_order": "none", "formation_energy_with_spin_orbit_eV_per_atom": -1.812, "band_gap_with_spin_orbit_eV": 0.0, "states_at_fermi_level_with_spin_orbit_per_eV_per_atom": 0.3, "dimensions_of_bonding": 3, "is_polar": false, "nearest_neighbours_Å": {"Ca–O": 2.28, "Ca–Bi": 3.24}, "neighbours": {"Ca1": "1 O at 2.28 Å and 5 Bi (1 at 3.28 and 4 at 3.34 Å)", "Ca2": "2 O at 2.39 Å (160° apart), 4 Bi (2 at 3.24 and 2 at 3.35 Å) and 4 Ca at 3.33 Å", "Bi1": "8 Ca at 3.24 Å [distorted cube]", "Bi2": "9 Ca (1 at 3.28, 4 at 3.34 and 4 at 3.35 Å)", "O": "5 Ca (1 at 2.28 and 4 at 2.39 Å) [OCa₅ square pyramid]"}, "lowest_mixture_of_other_formulas": [{"formula": "Ca4Bi2O", "space_group": "I4/mmm", "share_of_atoms": 0.795, "formation_energy_eV_per_atom": -1.757, "structure_is_from": "the Materials Project"}, {"formula": "CaO", "space_group": "Fm-3m", "share_of_atoms": 0.136, "formation_energy_eV_per_atom": -3.28, "structure_is_from": "the Materials Project"}, {"formula": "CaBi2", "space_group": "Cmcm", "share_of_atoms": 0.068, "formation_energy_eV_per_atom": -0.641, "structure_is_from": "the Materials Project"}], "energy_above_that_mixture_meV_per_atom": 84}, "notes_on_the_results": {"notes": ["No moments survive from a start with parallel spins."]}, "run_times": {"relaxation_and_ground_state": ["The learned potential PET-MAD, first guess at the structure, which DFT may not use (11 atoms): 11 s on 4 vCPUs (AMD EPYC).", "r²SCAN+rVV10 single point, 4 runs (11 atoms): from 6 s (128 k-points, light settings) to 27 s (324 k-points) on 4 vCPUs, summing to 70 s.", "r²SCAN+rVV10 relaxation (11 atoms, 128 k-points, 5 steps): 20 s on 4 vCPUs (Intel Xeon Platinum 8488C).", "r²SCAN+rVV10 single point with band energies (11 atoms, 144 k-points, bands at 87 k-points): 21 s on 4 vCPUs (Intel Xeon 6975P-C).", "r²SCAN+rVV10 single point with density of states (11 atoms, 72 k-points, 576-point k-mesh for the density of states): 16 s on 4 vCPUs (Intel Xeon 6975P-C).", "r²SCAN+rVV10+SOC single point with density of states (11 atoms, 72 k-points, 576-point k-mesh for the density of states): 48 s on 4 vCPUs (Intel Xeon 6975P-C).", "Together these used 12 vCPU-minutes."]}}